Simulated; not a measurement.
{"formula": "ScZn5", "space_group": "P6/mmm", "property": "relaxed structure and formation energy", "method": {"name": "r²SCAN", "program": "dft", "known_error": "On alloys and other crystals with few anions or none in our tests, it missed measured formation enthalpies by 0.05 eV per atom and volumes by 1.5% on average. Its competing phases and elements may have used any of our builds. Put on one zero, their energies agreed within 0.13 meV per atom in nine of ten, but about one magnetic run in fifty ended in another state."}, "notes": ["A learned potential took the relaxation's first steps, and DFT finished it. No distortion of lower symmetry was looked for, except any that an order of spins or orbitals brings, so the crystal may be unstable against one.", "The hull is built from a list of measured and predicted phases of these elements, in the same method. Most of those were relaxed by a learned potential and then loosely by DFT, which in a few left the potential's cell as it was.", "In our tests the cohesive energies of 22 transition metals missed by 0.4 eV per atom on average, and a compound carries its elements' errors in proportion.", "The states at the Fermi level are averaged over about 0.1 eV.", "A label such as Zn1 counts that element's sites, in the structure's order.", "The formation energy is relative to hcp Sc (ferromagnetic in r²SCAN, unlike the real metal; the moments lower that metal by about 40 meV per Sc atom) and hcp Zn."], "structure": {"cell": {"a": 5.127, "c": 4.113}, "sites": [["Sc", "1a", 0, 0, 0], ["Zn", "2c", "1/3", "2/3", 0], ["Zn", "3g", 0.5, 0, 0.5]], "relaxed_in": "r²SCAN", "before_relaxation": {"source": "a calculated one from the Open Quantum Materials Database", "space_group": "P6/mmm", "cell": {"a": 5.124, "c": 4.163}, "sites": [["Sc", "1a", 0, 0, 0], ["Zn", "2c", "1/3", "2/3", 0], ["Zn", "3g", 0.5, 0, 0.5]]}}, "values": {"formation_energy_eV_per_atom": -0.255, "energy_above_hull_meV_per_atom": 24, "cohesive_energy_eV_per_atom": 2.15, "band_gap_eV": 0.0, "states_at_fermi_level_per_eV_per_atom": 0.34, "unenhanced_sommerfeld_coefficient_mJ_per_K2_per_mol_of_atoms": 0.8, "density_g_per_cm3": 6.59, "volume_Å3_per_atom": 15.61, "magnetic_order": "none", "dimensions_of_bonding": 3, "is_polar": false, "nearest_neighbours_Å": {"Zn–Zn": 2.53, "Sc–Zn": 2.96}, "neighbours": {"Sc": "18 Zn (6 at 2.96 and 12 at 3.29 Å)", "Zn1": "9 Zn (6 at 2.53 and 3 at 2.96 Å) and 3 Sc at 2.96 Å", "Zn2": "8 Zn (4 at 2.53 and 4 at 2.56 Å) and 4 Sc at 3.29 Å [icosahedron]"}, "lowest_mixture_of_other_formulas": [{"formula": "Sc3Zn17", "space_group": "Im-3", "share_of_atoms": 0.833, "formation_energy_eV_per_atom": -0.263, "structure_is_from": "the Materials Project"}, {"formula": "ScZn3", "space_group": "Pnma", "share_of_atoms": 0.167, "formation_energy_eV_per_atom": -0.359, "structure_is_by_analogy": true}], "energy_above_that_mixture_meV_per_atom": 24}, "notes_on_the_results": {"notes": ["Another structure of this formula, one built by analogy with a form of LuZn₅, in space group P6_3/mmc, lies 6 meV per atom below the crystal. That structure has a formation energy of −0.261 eV per atom and 15.6 Å³ per atom, and is listed with 36 atoms in its primitive cell. On its own mesh of k-points, that structure's gap is zero in r²SCAN.", "The relaxed crystal is itself among the listed phases, one built by analogy with a form of YZn₅.", "No lower state came from starting with parallel or opposed spins."]}, "run_times": {"relaxation_and_ground_state": ["The learned potential PET-MAD, first guess at the structure, which DFT may not use (6 atoms): 13 s on 4 vCPUs (AMD EPYC).", "r²SCAN single point, 11 runs: from 5 s (6 atoms, 441 k-points, light settings) to 27 s (12 atoms, 216 k-points, spin-polarised, light settings) on 4 vCPUs, summing to 1.7 min.", "r²SCAN single point (12 atoms, 240 k-points, spin-polarised, light settings): 8 s on 16 vCPUs (Intel Xeon).", "r²SCAN relaxation (6 atoms, 576 k-points, 5 steps): 11 s on 4 vCPUs (Intel Xeon).", "r²SCAN relaxation (6 atoms, 1,200 k-points, 5 steps): 11 s on 16 vCPUs (Intel Xeon).", "r²SCAN single point with band energies (6 atoms, 640 k-points, bands at 209 k-points): 14 s on 4 vCPUs (Intel Xeon).", "Together these used 14 vCPU-minutes."]}}